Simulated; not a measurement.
{"formula": "Al2O3", "space_group": "C2/m", "property": "point defect", "of": {"defect": "Tm on Al's site", "site": ["Al", "4i", 0.342, 0, 0.1828]}, "method": {"name": "r²SCAN supercell at one k-point, searched from several starting structures in PBEsol, corrected for its size, and set against HSE06's band edges, with the energies of the states that are stable or nearly so from a larger supercell of 190 atoms, with the 4f electrons of Tm held in the core, as many as Tm³⁺ has", "program": "VASP 6.6.1, with our DFT code for the band edges and the permittivity, and pydefect 0.10.1 for the correction", "known_error": "This sort of defect wasn't checked systematically, but donors' levels deeper than 0.1 eV were 0.4 eV from measured ones on average, and anion vacancies' 0.6 eV; any level at which the 4f shell of Tm gains or loses an electron is missing, and so is any charge that needs one; formation energies were 0.5 eV off for Schottky and Frenkel pairs, nearly all in halides, and a like calculation of neutral oxygen vacancies was 0.8 eV off; those tests had no larger supercell."}, "notes": ["The 4f electrons of Tm are held in the core, so any band edge, level or trapping that they would bring is left out.", "O₂ is taken as no richer than at 1000 K and 1 bar, and all else is at 0 K.", "An electron that might trap itself beside it wasn't sought. Only the nearest neighbours are listed, so longer bonds may be left out. An element's sites are numbered in the order in which the structure lists them. HSE06 often makes so wide a gap too narrow, by a few tenths of an eV or, in the widest, by over 2 eV, so levels may lie further from one edge or both than is given, and one just inside the true gap may be missed. The edges' error also passes into the formation energies of charged states, and of those with a shallow or localised carrier.", "The remaining notes are on the crystal's structure and ground state.", "A real form can lie above another if it is made at high pressure or temperature. DFT can also misrank two forms, as r²SCAN puts rutile above anatase, and hcp Co above bcc.", "The gap in r²SCAN is typically 20 to 30% too narrow, by our tests."], "caution": "Some of these results are doubtful; see the notes after them.", "values": {"host_band_gap_eV": 6.56, "stable_charges": [0], "transition_levels": [], "formation_energy_with_fermi_level_at_valence_band_top_eV": {"0": 1.84}, "formation_energy_with_fermi_level_in_mid_gap_eV": 1.84, "growth_for_these_energies": {"favours_the_defect": "most", "chemical_potentials_from_elements_at_0_K_eV": {"Tm": -2.26, "Al": 0.0}, "in_equilibrium_with": ["solid Tm₃Al₅O₁₂ from the Materials Project"]}}, "structure": {"cell": {"a": 11.809, "b": 2.91, "c": 5.62, "beta": 104.05}, "sites": [["Al", "4i", 0.0904, 0, 0.2957], ["Al", "4i", 0.342, 0, 0.1828], ["O", "4i", 0.1606, 0, 0.6089], ["O", "4i", 0.1735, 0, 0.067], ["O", "4i", 0.4952, 0, 0.7573]], "relaxed_in": "r²SCAN", "starting_structure": "a measured one from the Crystallography Open Database"}, "ground_state": {"method": "r²SCAN", "program": "our DFT code", "energy_above_hull_meV_per_atom": 21, "magnetic_order": "none"}, "notes_on_the_results": {"notes": ["Charges from +2 to −2 were calculated, in a supercell of 100 atoms whose images lie 10.2 Å apart. There, at one mean-value k-point, away from Γ, VASP relaxed 59 defect structures with PBEsol, and then, with r²SCAN, the best at each charge that the defect held. A relaxation stops, often at its first step in the second functional, once it is predicted to gain under 4 meV more in the first or 8 meV in the second, and that gain is counted. One that runs out of steps may have up to 50 meV left. The size correction (after Kumagai and Oba) uses a static permittivity of 8.0 to 8.5 by axis. Each of two sites of Al had its own search through the charges. The numbers here are for the site Al2, on which the defect costs least in r²SCAN, to within 0.1 eV, in mid-gap.", "Aligned by the mean electrostatic potential, HSE06's valence-band top lies 0.91 eV below r²SCAN's, and its conduction-band bottom 0.09 eV above r²SCAN's, whose gap is 5.56 eV with the supercell's settings. Unless it is said below, a deep level stays put while those edges move, so its depth changes by that edge's shift.", "With r²SCAN, VASP also relaxed the states that are stable or nearly so in a larger supercell, of 190 atoms whose images lie 12.9 Å apart, and corrected them likewise. That changed their energies by −0.06 eV at +1 with the hole trapped and −0.07 eV at 0. The results include those changes, while the structures, the relaxation that follows a capture and any other state's energy are the first cell's. Counting from the valence-band top, the first cell alone gave (+1/0) at 0.74 eV. Not all of that is settled.", "At a charge of 0, it has 6 O at 2.09 to 2.24 Å, where Al had 6 O at 1.87 to 2.00 Å. At a charge of +1 the defect has the localised hole. 77% of its orbital is on one O. The O's 3 bonds to Al, of 1.75 to 1.87 Å, lengthen by between 0.10 and 0.14 Å.", "The following capture's numbers are only for information, and aren't settled, since the energy of one of its two charges isn't. At a charge of +1 the defect can capture an electron from the conduction-band bottom, which frees 5.83 eV. The atoms then move, by 1.4 amu^½ Å in mass-weighted distance, and give 1.31 eV to phonons, so the emission peaks at 4.53 eV. Of that relaxation, 0.41 eV is the correction for the cell's size, mostly for the ions' polarisation beyond it. The motion and its forces are only those within the cell. By the forces that set off that motion, the phonons' mean energy is 78 meV, and so the Huang–Rhys factor is 17. That makes the band 0.75 eV wide at half its height in the cold, and 0.79 eV at 300 K. The two states' parabolas cross 3.9 eV up, which is the classical barrier to capture without light. Any error in HSE06's gap passes into these energies.", "The levels on the other site are only for information, and are from r²SCAN's energies in the first supercell, counted from HSE06's valence-band top. On Al1 it costs 0.91 eV more in mid-gap, and has (+1/0) at 0.81 eV.", "A hole traps itself beside it by 0.73 eV, and in the perfect crystal by 0.68 eV, so the defect hardly binds it, and the energy and levels at a charge of +1 aren't counted.", "These numbers aren't settled, and are only for information. With the Fermi level at the valence-band top, the formation energy came out at 3.40 eV at a charge of +2 and 1.11 eV at +1. A localised carrier's energy is from an orbital of the distorted cell without it, and moves with its band edge from r²SCAN to HSE06. Counted from the valence-band top, the runs put the level (+1/0) at 0.73 eV.", "The remaining notes are on the crystal's structure and ground state.", "The crystal lies 21 meV per atom above another structure of this formula, a measured one (COD 2300448) in space group R-3c."]}, "run_times": {"this_property": ["Our DFT code, r²SCAN single point (10 atoms, 96 k-points): 4 s on 4 vCPUs (AMD EPYC 9R45).", "Our DFT code, HSE06 single point with band energies (10 atoms, 80 k-points, bands at 3 k-points): 26 s on 16 vCPUs (AMD EPYC).", "Our DFT code, r²SCAN single point with band energies (10 atoms, 200 k-points, bands at 4 k-points): 7 s on 4 vCPUs (AMD EPYC).", "Our DFT code, r²SCAN DFPT Γ-point phonons, permittivity and Born charges with their ground state (10 atoms, 96 k-points, further k-points of its own for the field's response): 26 s on 4 vCPUs (Intel Xeon 6975P-C).", "pydefect, finite-size charge corrections, 62 runs: 2 to 4 s each on 4 vCPUs, summing to 2.3 min.", "Its runs, timed or not, include those on the perfect crystal, and any on an element, but not those behind its hull of competing phases."]}}